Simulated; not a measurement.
{"formula": "C10H10CdCl2N2S2", "space_group": "C2/c", "property": "electric field gradients and quadrupole couplings", "method": {"name": "r²SCAN+rVV10", "program": "dft", "known_error": "In our tests on 74 crystals, 83 quadrupole couplings of various elements lay typically 10% from the measured ones, and within 25% four times in five, though small ones can be far off."}, "notes": ["The gradients are for atoms at rest. Vzz is the tensor's principal value of largest size. A coupling is the size of eQVzz/h, for the isotope's tabulated quadrupole moment Q (Stone, IAEA, INDC(NDS)-0833, 2021). A site's number counts its element's sites in the structure's order.", "Our tests had no ²H, and no ¹⁴N in a molecule. Where water or a CH₃, NH₃ or NH₄ group turns, a measured coupling is an average, and can be far smaller.", "The remaining notes are on the crystal's structure and ground state.", "In a crystal of molecules, the gap in r²SCAN+rVV10 was typically 35 to 45% narrower than by G₀W₀ in our tests."], "caution": "Some of these results are doubtful; see the notes after them.", "structure": {"cell": {"a": 9.288, "b": 11.365, "c": 13.344, "beta": 107.6}, "sites": [["N", "8f", 0.0142, 0.0588, 0.3805], ["H", "8f", 0.0151, 0.1497, 0.3823], ["H", "8f", 0.0141, 0.2744, 0.8821], ["H", "8f", 0.2239, 0.1672, 0.6924], ["H", "8f", 0.2448, 0.058, 0.4523], ["H", "8f", 0.2581, 0.163, 0.9511], ["Cd", "4e", 0, 0.4574, 0.25], ["C", "8f", 0.0148, 0.179, 0.8814], ["C", "8f", 0.1195, 0.1193, 0.6602], ["C", "8f", 0.121, 0.004, 0.1622], ["C", "8f", 0.1467, 0.0024, 0.4209], ["C", "8f", 0.1509, 0.1183, 0.9216], ["S", "8f", 0.2255, 0.4066, 0.7851], ["Cl", "8f", 0.0359, 0.3338, 0.4094]], "relaxed_in": "r²SCAN+rVV10", "starting_structure": "a measured one from the Crystallography Open Database"}, "values": {"sites": {"N": {"Vzz_1e21_V_per_m2": 2.84, "asymmetry": 0.87, "isotope": "14N", "quadrupole_coupling_size_MHz": 1.41, "highest_NQR_line_MHz": 1.36}, "H1": {"Vzz_1e21_V_per_m2": 2.68, "asymmetry": 0.16, "isotope": "2H", "quadrupole_coupling_size_MHz": 0.185, "highest_NQR_line_MHz": 0.146}, "H2": {"Vzz_1e21_V_per_m2": 2.83, "asymmetry": 0.04, "isotope": "2H", "quadrupole_coupling_size_MHz": 0.195, "highest_NQR_line_MHz": 0.148}, "H3": {"Vzz_1e21_V_per_m2": 2.85, "asymmetry": 0.09, "isotope": "2H", "quadrupole_coupling_size_MHz": 0.197, "highest_NQR_line_MHz": 0.152}, "H4": {"Vzz_1e21_V_per_m2": 2.68, "asymmetry": 0.09, "isotope": "2H", "quadrupole_coupling_size_MHz": 0.185, "highest_NQR_line_MHz": 0.143}, "H5": {"Vzz_1e21_V_per_m2": 2.87, "asymmetry": 0.07, "isotope": "2H", "quadrupole_coupling_size_MHz": 0.199, "highest_NQR_line_MHz": 0.152}, "Cd": {"Vzz_1e21_V_per_m2": -2.38, "asymmetry": 0.03}, "C1": {"Vzz_1e21_V_per_m2": 4.18, "asymmetry": 0.01}, "C2": {"Vzz_1e21_V_per_m2": 2.43, "asymmetry": 0.44}, "C3": {"Vzz_1e21_V_per_m2": -2.58, "asymmetry": 0.63}, "C4": {"Vzz_1e21_V_per_m2": -3.64, "asymmetry": 0.7}, "C5": {"Vzz_1e21_V_per_m2": 2.64, "asymmetry": 0.17}, "S": {"Vzz_1e21_V_per_m2": 19.5, "asymmetry": 0.17, "isotope": "33S", "quadrupole_coupling_size_MHz": 32.7, "highest_NQR_line_MHz": 16.4}, "Cl": {"Vzz_1e21_V_per_m2": 9.56, "asymmetry": 0.36, "Vzz_axis": "at 62° to the line to its nearest atom, an H", "isotope": "35Cl", "quadrupole_coupling_size_MHz": 18.9, "highest_NQR_line_MHz": 9.65}}}, "ground_state": {"method": "r²SCAN+rVV10", "program": "dft", "energy_above_hull_meV_per_atom": 203, "magnetic_order": "none"}, "notes_on_the_results": {"notes": ["By Löwdin's projections, Cl's p orbital along the axis of Vzz holds 1.82 electrons, and the two across it 1.94 each on average. These counts move charge from anions to cations, so they compare only between sites with like neighbours, and to about 0.03 electron. In our tests an imbalance of under 0.2 electron followed the gradient poorly.", "Where the asymmetry is near 1, Vzz's sign and axis say little."]}, "run_times": {"this_property": ["r²SCAN+rVV10 single point with electric field gradients (54 atoms, 75 k-points): 21 s on 16 vCPUs (AMD EPYC).", "r²SCAN+rVV10 single point (54 atoms, 75 k-points): 27 s on 16 vCPUs (AMD EPYC).", "Together these used 13 vCPU-minutes."]}}